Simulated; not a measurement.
{"formula": "ZnCr2TiO6", "space_group": "R3", "property": "infrared spectrum", "method": {"name": "r²SCAN+U (U = 1 eV on Cr and 1.4 eV on Ti), from the harmonic vibrations at Γ and the Born charges, with those charges from Berry phases, and with the electronic permittivity in HSE06", "program": "dft", "known_error": "In our tests of r²SCAN on 200 measured infrared and Raman lines of 41 crystals, half of the frequencies were within 1.6% and nine in ten within 7%, soft ones worst, but no intensity was compared with a measurement; none of those tests was on a magnet."}, "notes": ["In our tests HSE06's electronic permittivity was 5% below the measured one in MnO, and 7 to 25% below PBEsol+U's in four oxides.", "By symmetry, the optical modes are 9A + 9E, seen in both Raman and infrared spectra.", "Only a few kinds of bond are examined in naming a mode's motion, so it may also stretch others.", "The lines are at their harmonic, transverse frequencies. Stability away from Γ wasn't calculated. Intensities are areas, averaged over directions and for a mole of the formula as it's written. A relative one has the largest as 100. Brackets give the direction of the field that is absorbed. Only the main shares of the kinetic energy are given.", "The remaining notes are on the crystal's structure and ground state.", "In our tests on oxides, the gap in r²SCAN with a U missed measured ones by 0.5 eV on average, and was about as often too wide as too narrow.", "r²SCAN+U can choose the wrong magnetic order, or give one to a crystal that really has none."], "structure": {"cell": {"a": 5.045, "c": 13.645}, "sites": [["Zn", "3a", 0, 0, 0], ["Cr", "3a", 0, 0, 0.2161], ["Cr", "3a", 0, 0, 0.7173], ["Ti", "3a", 0, 0, 0.5135], ["O", "9b", -0.0013, 0.3151, 0.1249], ["O", "9b", 0.0484, 0.6854, 0.2863]], "relaxed_in": "r²SCAN+U (U = 1 eV on Cr and 1.4 eV on Ti)", "starting_structure": "a calculated one from the Alexandria database"}, "values": {"infrared_active_lines": 18, "strongest_line_cm-1": 474, "its_intensity_km_per_mol": 2685, "total_intensity_km_per_mol": 9832, "highest_polar_longitudinal_frequency_cm-1": 764, "lines": [{"frequency_cm-1": 121, "symmetry": "A (∥ c)", "relative_intensity": 5, "raman_active": true, "kinetic_energy": "Zn 75%", "motion": "stretches Zn–O"}, {"frequency_cm-1": 201, "symmetry": "E (⊥ c)", "relative_intensity": 7, "raman_active": true, "kinetic_energy": "Zn 65%, O 23%"}, {"frequency_cm-1": 252, "symmetry": "A (∥ c)", "relative_intensity": 7, "raman_active": true, "kinetic_energy": "Cr 51%, Ti 44%"}, {"frequency_cm-1": 277, "symmetry": "E (⊥ c)", "relative_intensity": 10, "raman_active": true, "kinetic_energy": "Ti 37%, O 30%, Cr 28%"}, {"frequency_cm-1": 300, "symmetry": "E (⊥ c)", "relative_intensity": 3, "raman_active": true, "kinetic_energy": "O 57%, Cr 34%"}, {"frequency_cm-1": 349, "symmetry": "A (∥ c)", "relative_intensity": 23, "raman_active": true, "kinetic_energy": "O 65%, Cr 34%"}, {"frequency_cm-1": 358, "symmetry": "E (⊥ c)", "relative_intensity": 8, "raman_active": true, "kinetic_energy": "O 43%, Cr 43%"}, {"frequency_cm-1": 409, "symmetry": "A (∥ c)", "relative_intensity": 0, "raman_active": true, "kinetic_energy": "Cr 51%, Ti 25%, O 22%"}, {"frequency_cm-1": 410, "symmetry": "E (⊥ c)", "relative_intensity": 13, "raman_active": true, "kinetic_energy": "O 60%, Cr 31%"}, {"frequency_cm-1": 434, "symmetry": "A (∥ c)", "relative_intensity": 14, "raman_active": true, "kinetic_energy": "O 93%"}, {"frequency_cm-1": 474, "symmetry": "E (⊥ c)", "relative_intensity": 100, "raman_active": true, "kinetic_energy": "O 81%"}, {"frequency_cm-1": 495, "symmetry": "A (∥ c)", "relative_intensity": 39, "raman_active": true, "kinetic_energy": "O 87%"}, {"frequency_cm-1": 499, "symmetry": "E (⊥ c)", "relative_intensity": 54, "raman_active": true, "kinetic_energy": "O 90%"}, {"frequency_cm-1": 531, "symmetry": "A (∥ c)", "relative_intensity": 18, "raman_active": true, "kinetic_energy": "O 87%", "motion": "stretches Ti–O and Zn–O"}, {"frequency_cm-1": 570, "symmetry": "E (⊥ c)", "relative_intensity": 52, "raman_active": true, "kinetic_energy": "O 90%"}, {"frequency_cm-1": 604, "symmetry": "E (⊥ c)", "relative_intensity": 7, "raman_active": true, "kinetic_energy": "O 94%"}, {"frequency_cm-1": 637, "symmetry": "A (∥ c)", "relative_intensity": 3, "raman_active": true, "kinetic_energy": "O 99%"}, {"frequency_cm-1": 685, "symmetry": "A (∥ c)", "relative_intensity": 2, "raman_active": true, "kinetic_energy": "O 99%", "motion": "stretches Ti–O"}]}, "ground_state": {"method": "r²SCAN+U", "program": "dft", "energy_above_hull_meV_per_atom": 70, "magnetic_order": "ferromagnetic"}, "notes_on_the_results": {"notes": ["The Born charges, as means over directions and each element's atoms, are 2.48 for Zn, 3.24 for Cr, 5.08 for Ti and −2.34 for O. A line's dipole needn't follow from the mean Born charges, since their principal values run from 2.59 to 3.97 for Cr and from −3.53 to −1.19 for O."]}, "run_times": {"this_property": ["r²SCAN+U finite-difference Γ-point phonons with their ground state (10 atoms, 162 k-points, spin-polarised): 2.4 min on 16 vCPUs (Intel Xeon).", "r²SCAN+U single point with Berry-phase polarisation (10 atoms, 6×6×6 k-mesh, spin-polarised): 18 s on 4 vCPUs (Intel Xeon).", "r²SCAN+U single point with Berry-phase polarisation, 20 runs (10 atoms, 6×6×6 k-mesh, spin-polarised): 10 to 25 s each on 16 vCPUs (Intel Xeon), summing to 5.8 min.", "HSE06 single point (10 atoms, 50 k-points, spin-polarised): 19 s on 16 vCPUs (Intel Xeon).", "HSE06 DFPT permittivity and Born charges with their ground state (10 atoms, 50 k-points, further k-points of its own for the field's response, spin-polarised): 1.8 min on 16 vCPUs (Intel Xeon).", "Together these used 2.8 vCPU-hours."]}}